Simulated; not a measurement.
{"formula": "RbCaF3", "space_group": "Pm-3m", "property": "relaxed structure and ground state", "method": {"name": "AM05", "program": "VASP 6.6.1", "in_general": "The crystal is relaxed with density functional theory in VASP, a plane-wave PAW code, using AM05, a GGA functional, with spin. DFT starts from a learned potential's guess (PET-MAD or PET-OMat) where that lies near the starting structure, and from the starting structure too where the guess goes far. A few collinear magnetic orders are tried wherever a moment survives, and the relaxation keeps the starting symmetry unless such an order lowers it. All this is at 0 K, for perfectly ordered crystals, without zero-point energy, spin–orbit coupling, a Hubbard U or long-range dispersion forces. VASP gives the energies, forces and stresses, and our own optimiser moves the atoms and the cell, with the stress corrected for the finite cutoff."}, "structure": {"cell": {"a": 4.471}, "sites": [["Rb", "1a", 0, 0, 0], ["Ca", "1b", 0.5, 0.5, 0.5], ["F", "3c", 0, 0.5, 0.5]], "relaxed_in": "AM05", "starting_structure": "a measured one from the Crystallography Open Database", "before_relaxation": {"space_group": "Pm-3m", "cell": {"a": 4.445}, "sites": [["Rb", "1a", 0, 0, 0], ["Ca", "1b", 0.5, 0.5, 0.5], ["F", "3c", 0, 0.5, 0.5]]}}, "values": {"volume_Å3_per_atom": 17.87, "density_g_per_cm3": 3.39, "band_gap_eV": 6.6, "least_direct_gap_eV": 6.74, "magnetic_order": "none"}, "measured": ["Measured at an unlisted temperature: a = 4.445 Å (Journal of Physics C 14, 1713, 1981; COD 1530112). The relaxed volume is 1.8% larger."], "notes_on_the_results": {"notes": ["Relaxed RbCaF₃: space group Pm-3m, 5 atoms in the primitive cell, 17.87 Å³ per atom, 3.39 g/cm³", "Neighbours: Rb has 12 F at 3.16 Å [RbF₁₂ cuboctahedron]. Ca has 6 F at 2.24 Å [CaF₆ octahedron]. F has 2 Ca at 2.24 Å (180° apart) and 4 Rb at 3.16 Å. The shortest Rb–Ca distance is 3.87 Å.", "Elemental F couldn't be calculated in AM05, so there is no formation energy.", "Magnetism: no moments survive from a start with parallel spins.", "Band gap (AM05): 6.60 eV, indirect, from R to Γ. The least direct gap is 6.74 eV, at Γ."]}, "run_times": {"this_calculation": ["VASP, AM05 single point, 2 runs (5 atoms): 21 s (54 k-points, spin-polarised, light settings) and 52 s (256 k-points) on 16 vCPUs (AMD EPYC).", "The learned potential PET-OMat, finite-difference Hessian to precondition DFT's relaxation (5 atoms): 10 s on 4 vCPUs (AMD EPYC).", "VASP, AM05 relaxation (5 atoms, 54 k-points, 3 steps): 34 s on 16 vCPUs (AMD EPYC).", "VASP, AM05 single point with band energies (5 atoms, 5×5×5 k-mesh, bands at 67 k-points): 26 s on 16 vCPUs (AMD EPYC).", "Together these used 36 vCPU-minutes."]}}